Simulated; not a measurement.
{"material": "amorphous Al₀.₈Si₀.₂O₀.₃₆N₀.₈₃ on GaN", "family": "amorphous insulators on GaN and silicon carbide", "design": {"channel": "GaN", "host": "Al", "guest": "Si", "share": 0.2, "nitrogen": 0.7}, "what": "one periodic stack of amorphous Al₀.₈Si₀.₂O₀.₃₆N₀.₈₃ and GaN(0001), with two interfaces", "formula": "Al53Ga120H18N179O26Si13", "method": "Quenched from the melt with the learned potential PET-MAD, and partly relaxed in r²SCAN with the channel's inner planes held. The barriers use this stack's line-up, HSE06 edges for the channel, and dielectric-dependent PBE0 edges for the vibrating glass. The channel is two mirrored halves, whose backs are capped with hydrogen and face each other across a gap.", "check_against_measurements": {"summary": "Barriers for holes were compared with 18 photoemission values from three groups, mostly of simple oxides on GaN. A change of insulator within one group's values was 0.63 eV off, against 1.03 eV for predicting no change, but among the metal oxides alone it was hardly better than predicting no change. Barriers for electrons failed the same check (1.6 eV off, no better than no change), and oxynitrides, the interface's own dipole and the other properties are unchecked.", "properties": {"barrier for holes": {"bar": "missed, with an error in a change of 0.63 eV, where 0.5 was allowed and predicting no change gives 1.03", "least_change_taken_as_resolved": "0.65 eV"}}, "failed": {"barrier for electrons": "an error in a change of 1.63 eV, against a bar of 0.50 and 1.60 for predicting no change"}}, "known_limit": "Against 12 measured cases on GaN and SiC, ten of this method's conduction edges were within about 0.8 eV, as often high as low. MgO's was about 3 eV too low, and that of an oxide of Al and Ti 1.5 eV too high. So a change in the barrier for electrons between insulators was no better than predicting none.", "caveats": ["By our own rule, a cell is partly crystallised if its cations' strongest Bragg peak is over half a perfect crystal's. Glassy ones have 0.15 to 0.4 of it, and some lie between.", "The hybrid's gaps of these glasses can miss those of real films by about 2 eV either way. Silica's is 9.9 eV against a measured 8.9 (Afanas'ev and Stesmans, 2000), and MgO's barriers on GaN are 2.3 eV for holes and 0.1 for electrons, against a measured 1.2 and 2.8 (Supardan and colleagues, 2019)."], "quench_ps": 13.8, "partly_crystallised": false, "strongest_bragg_peak_of_the_cations": 0.4, "barriers_ev": {"electrons": 2.441, "holes": -1.033}, "r2scan_gap_at_one_k_point_ev": 0.157, "largest_force_left_ev_angstrom": 0.08, "structure_from_learned_potential": {"lattice_angstrom": [[9.567, 5.524, 0.0], [-9.567, 5.524, 0.0], [0.0, 0.0, 48.14]], "sites_fractional": [["Ga", 0.0117, 0.5086, 0.5859], ["Ga", 0.1759, 0.8409, 0.5824], ["Ga", 0.0064, 0.0082, 0.5815], ["Ga", 0.1753, 0.3392, 0.5832], ["Ga", 0.3425, 0.6714, 0.5847], ["Ga", 0.3402, 0.1746, 0.5822], ["Ga", 0.5027, 0.503, 0.5825], ["Ga", 0.6721, 0.8384, 0.5825], ["Ga", 0.5095, 0.0071, 0.5816], ["Ga", 0.6688, 0.3366, 0.5825], ["Ga", 0.8373, 0.6703, 0.5799], ["Ga", 0.8384, 0.1726, 0.5808], ["N", 0.1736, 0.6725, 0.5709], ["N", 0.34, 0.0065, 0.5694], ["N", 0.1734, 0.1727, 0.5688], ["N", 0.3382, 0.5037, 0.569], ["N", 0.5061, 0.8387, 0.569], ["N", 0.5062, 0.339, 0.5687], ["N", 0.6704, 0.6697, 0.5693], ["N", 0.838, 0.0046, 0.5685], ["N", 0.673, 0.175, 0.5684], ["N", 0.8405, 0.503, 0.5709], ["N", 0.0057, 0.8372, 0.5697], ["N", 0.0082, 0.3419, 0.5701], ["Ga", 0.1677, 0.6668, 0.5296], ["Ga", 0.3343, 0.0009, 0.5287], ["Ga", 0.1678, 0.1681, 0.5285], ["Ga", 0.3337, 0.5005, 0.5289], ["Ga", 0.5002, 0.8334, 0.5288], ["Ga", 0.5007, 0.334, 0.5284], ["Ga", 0.6661, 0.667, 0.5284], ["Ga", 0.8334, 0.0002, 0.5283], ["Ga", 0.6671, 0.1674, 0.5282], ["Ga", 0.8347, 0.4994, 0.5291], ["Ga", 0.0013, 0.8343, 0.5285], ["Ga", 0.0017, 0.3351, 0.5292], ["N", 0.0, 0.5, 0.5156], ["N", 0.1667, 0.8333, 0.5156], ["N", 0.0, 0.0, 0.5156], ["N", 0.1667, 0.3333, 0.5156], ["N", 0.3333, 0.6667, 0.5156], ["N", 0.3333, 0.1667, 0.5156], ["N", 0.5, 0.5, 0.5156], ["N", 0.6667, 0.8333, 0.5156], ["N", 0.5, 0.0, 0.5156], ["N", 0.6667, 0.3333, 0.5156], ["N", 0.8333, 0.6667, 0.5156], ["N", 0.8333, 0.1667, 0.5156], ["Ga", 0.0, 0.5, 0.4749], ["Ga", 0.1667, 0.8333, 0.4749], ["Ga", 0.0, 0.0, 0.4749], ["Ga", 0.1667, 0.3333, 0.4749], ["Ga", 0.3333, 0.6667, 0.4749], ["Ga", 0.3333, 0.1667, 0.4749], ["Ga", 0.5, 0.5, 0.4749], ["Ga", 0.6667, 0.8333, 0.4749], ["Ga", 0.5, 0.0, 0.4749], ["Ga", 0.6667, 0.3333, 0.4749], ["Ga", 0.8333, 0.6667, 0.4749], ["Ga", 0.8333, 0.1667, 0.4749], ["N", 0.1667, 0.6667, 0.4616], ["N", 0.3333, 1.0, 0.4616], ["N", 0.1667, 0.1667, 0.4616], ["N", 0.3333, 0.5, 0.4616], ["N", 0.5, 0.8333, 0.4616], ["N", 0.5, 0.3333, 0.4616], ["N", 0.6667, 0.6667, 0.4616], ["N", 0.8333, 1.0, 0.4616], ["N", 0.6667, 0.1667, 0.4616], ["N", 0.8333, 0.5, 0.4616], ["N", 0.0, 0.8333, 0.4616], ["N", 1.0, 0.3333, 0.4616], ["Ga", 0.1667, 0.6667, 0.421], ["Ga", 0.3333, 1.0, 0.421], ["Ga", 0.1667, 0.1667, 0.421], ["Ga", 0.3333, 0.5, 0.421], ["Ga", 0.5, 0.8333, 0.421], ["Ga", 0.5, 0.3333, 0.421], ["Ga", 0.6667, 0.6667, 0.421], ["Ga", 0.8333, 1.0, 0.421], ["Ga", 0.6667, 0.1667, 0.421], ["Ga", 0.8333, 0.5, 0.421], ["Ga", 0.0, 0.8333, 0.421], ["Ga", 1.0, 0.3333, 0.421], ["N", 0.0, 0.5, 0.4077], ["N", 0.1667, 0.8333, 0.4077], ["N", 0.0, 0.0, 0.4077], ["N", 0.1667, 0.3333, 0.4077], ["N", 0.3333, 0.6667, 0.4077], ["N", 0.3333, 0.1667, 0.4077], ["N", 0.5, 0.5, 0.4077], ["N", 0.6667, 0.8333, 0.4077], ["N", 0.5, 0.0, 0.4077], ["N", 0.6667, 0.3333, 0.4077], ["N", 0.8333, 0.6667, 0.4077], ["N", 0.8333, 0.1667, 0.4077], ["Ga", 0.0, 0.5, 0.367], ["Ga", 0.1667, 0.8333, 0.367], ["Ga", 0.0, 0.0, 0.367], ["Ga", 0.1667, 0.3333, 0.367], ["Ga", 0.3333, 0.6667, 0.367], ["Ga", 0.3333, 0.1667, 0.367], ["Ga", 0.5, 0.5, 0.367], ["Ga", 0.6667, 0.8333, 0.367], ["Ga", 0.5, 0.0, 0.367], ["Ga", 0.6667, 0.3333, 0.367], ["Ga", 0.8333, 0.6667, 0.367], ["Ga", 0.8333, 0.1667, 0.367], ["N", 0.1667, 0.6667, 0.3537], ["N", 0.3333, 1.0, 0.3537], ["N", 0.1667, 0.1667, 0.3537], ["N", 0.3333, 0.5, 0.3537], ["N", 0.5, 0.8333, 0.3537], ["N", 0.5, 0.3333, 0.3537], ["N", 0.6667, 0.6667, 0.3537], ["N", 0.8333, 1.0, 0.3537], ["N", 0.6667, 0.1667, 0.3537], ["N", 0.8333, 0.5, 0.3537], ["N", 0.0, 0.8333, 0.3537], ["N", 1.0, 0.3333, 0.3537], ["H", 0.3333, 1.0, 0.3325], ["H", 0.1667, 0.1667, 0.3325], ["H", 0.3333, 0.5, 0.3325], ["H", 0.5, 0.8333, 0.3325], ["H", 0.6667, 0.6667, 0.3325], ["H", 0.6667, 0.1667, 0.3325], ["H", 0.8333, 0.5, 0.3325], ["H", 0.0, 0.8333, 0.3325], ["H", 1.0, 0.3333, 0.3325], ["Ga", 0.0036, 0.4979, 0.0012], ["Ga", 0.1661, 0.8335, 0.0007], ["Ga", 0.0036, 0.9976, 0.0001], ["Ga", 0.1684, 0.3285, 0.0005], ["Ga", 0.3361, 0.667, 0.0027], ["Ga", 0.335, 0.1639, 0.0], ["Ga", 0.5066, 0.4998, 0.0], ["Ga", 0.6689, 0.8297, 0.9997], ["Ga", 0.5005, 0.9986, 0.9995], ["Ga", 0.6668, 0.33, 0.9995], ["Ga", 0.8356, 0.668, 0.998], ["Ga", 0.8355, 0.166, 0.9998], ["N", 0.1689, 0.6668, 0.0136], ["N", 0.3347, 0.9974, 0.0138], ["N", 0.1685, 0.1638, 0.014], ["N", 0.3369, 0.4992, 0.0129], ["N", 0.5034, 0.833, 0.0132], ["N", 0.5023, 0.3322, 0.0132], ["N", 0.6696, 0.6654, 0.0135], ["N", 0.8347, 0.998, 0.0128], ["N", 0.6679, 0.1651, 0.013], ["N", 0.8347, 0.499, 0.0115], ["N", 0.9997, 0.8304, 0.0139], ["N", 0.0022, 0.3313, 0.0138], ["Ga", 0.1668, 0.6672, 0.0545], ["Ga", 0.3336, 0.9999, 0.0541], ["Ga", 0.1668, 0.1659, 0.0542], ["Ga", 0.334, 0.4993, 0.0541], ["Ga", 0.5013, 0.8342, 0.0542], ["Ga", 0.5002, 0.333, 0.0539], ["Ga", 0.6675, 0.6667, 0.0539], ["Ga", 0.8338, 0.9998, 0.0537], ["Ga", 0.6669, 0.1666, 0.0538], ["Ga", 0.833, 0.5003, 0.0534], ["Ga", 0.9995, 0.8329, 0.0541], ["Ga", 0.0001, 0.3326, 0.0542], ["N", 0.0, 0.5, 0.0672], ["N", 0.1667, 0.8333, 0.0672], ["N", 0.0, 0.0, 0.0672], ["N", 0.1667, 0.3333, 0.0672], ["N", 0.3333, 0.6667, 0.0672], ["N", 0.3333, 0.1667, 0.0672], ["N", 0.5, 0.5, 0.0672], ["N", 0.6667, 0.8333, 0.0672], ["N", 0.5, 0.0, 0.0672], ["N", 0.6667, 0.3333, 0.0672], ["N", 0.8333, 0.6667, 0.0672], ["N", 0.8333, 0.1667, 0.0672], ["Ga", 0.0, 0.5, 0.1079], ["Ga", 0.1667, 0.8333, 0.1079], ["Ga", 0.0, 0.0, 0.1079], ["Ga", 0.1667, 0.3333, 0.1079], ["Ga", 0.3333, 0.6667, 0.1079], ["Ga", 0.3333, 0.1667, 0.1079], ["Ga", 0.5, 0.5, 0.1079], ["Ga", 0.6667, 0.8333, 0.1079], ["Ga", 0.5, 0.0, 0.1079], ["Ga", 0.6667, 0.3333, 0.1079], ["Ga", 0.8333, 0.6667, 0.1079], ["Ga", 0.8333, 0.1667, 0.1079], ["N", 0.1667, 0.6667, 0.1212], ["N", 0.3333, 1.0, 0.1212], ["N", 0.1667, 0.1667, 0.1212], ["N", 0.3333, 0.5, 0.1212], ["N", 0.5, 0.8333, 0.1212], ["N", 0.5, 0.3333, 0.1212], ["N", 0.6667, 0.6667, 0.1212], ["N", 0.8333, 1.0, 0.1212], ["N", 0.6667, 0.1667, 0.1212], ["N", 0.8333, 0.5, 0.1212], ["N", 0.0, 0.8333, 0.1212], ["N", 1.0, 0.3333, 0.1212], ["Ga", 0.1667, 0.6667, 0.1619], ["Ga", 0.3333, 1.0, 0.1619], ["Ga", 0.1667, 0.1667, 0.1619], ["Ga", 0.3333, 0.5, 0.1619], ["Ga", 0.5, 0.8333, 0.1619], ["Ga", 0.5, 0.3333, 0.1619], ["Ga", 0.6667, 0.6667, 0.1619], ["Ga", 0.8333, 1.0, 0.1619], ["Ga", 0.6667, 0.1667, 0.1619], ["Ga", 0.8333, 0.5, 0.1619], ["Ga", 0.0, 0.8333, 0.1619], ["Ga", 1.0, 0.3333, 0.1619], ["N", 0.0, 0.5, 0.1751], ["N", 0.1667, 0.8333, 0.1751], ["N", 0.0, 0.0, 0.1751], ["N", 0.1667, 0.3333, 0.1751], ["N", 0.3333, 0.6667, 0.1751], ["N", 0.3333, 0.1667, 0.1751], ["N", 0.5, 0.5, 0.1751], ["N", 0.6667, 0.8333, 0.1751], ["N", 0.5, 0.0, 0.1751], ["N", 0.6667, 0.3333, 0.1751], ["N", 0.8333, 0.6667, 0.1751], ["N", 0.8333, 0.1667, 0.1751], ["Ga", 0.0, 0.5, 0.2158], ["Ga", 0.1667, 0.8333, 0.2158], ["Ga", 0.0, 0.0, 0.2158], ["Ga", 0.1667, 0.3333, 0.2158], ["Ga", 0.3333, 0.6667, 0.2158], ["Ga", 0.3333, 0.1667, 0.2158], ["Ga", 0.5, 0.5, 0.2158], ["Ga", 0.6667, 0.8333, 0.2158], ["Ga", 0.5, 0.0, 0.2158], ["Ga", 0.6667, 0.3333, 0.2158], ["Ga", 0.8333, 0.6667, 0.2158], ["Ga", 0.8333, 0.1667, 0.2158], ["N", 0.1667, 0.6667, 0.2291], ["N", 0.3333, 1.0, 0.2291], ["N", 0.1667, 0.1667, 0.2291], ["N", 0.3333, 0.5, 0.2291], ["N", 0.5, 0.8333, 0.2291], ["N", 0.5, 0.3333, 0.2291], ["N", 0.6667, 0.6667, 0.2291], ["N", 0.8333, 1.0, 0.2291], ["N", 0.6667, 0.1667, 0.2291], ["N", 0.8333, 0.5, 0.2291], ["N", 0.0, 0.8333, 0.2291], ["N", 1.0, 0.3333, 0.2291], ["H", 0.3333, 1.0, 0.2503], ["H", 0.1667, 0.1667, 0.2503], ["H", 0.3333, 0.5, 0.2503], ["H", 0.5, 0.8333, 0.2503], ["H", 0.6667, 0.6667, 0.2503], ["H", 0.6667, 0.1667, 0.2503], ["H", 0.8333, 0.5, 0.2503], ["H", 0.0, 0.8333, 0.2503], ["H", 1.0, 0.3333, 0.2503], ["Si", 0.5009, 0.3386, 0.6358], ["N", 0.9912, 0.4902, 0.6271], ["Si", 0.2493, 0.2645, 0.7975], ["Al", 0.9723, 0.7834, 0.7406], ["Al", 0.8527, 0.181, 0.9035], ["Si", 0.7919, 0.4832, 0.835], ["Al", 0.8452, 0.9458, 0.8423], ["O", 0.8949, 0.5487, 0.6701], ["O", 0.878, 0.0416, 0.669], ["O", 0.808, 0.6137, 0.7231], ["Al", 0.179, 0.167, 0.9456], ["Al", 0.0054, 0.3275, 0.634], ["Al", 0.8282, 0.7212, 0.6926], ["N", 0.3363, 0.9905, 0.9069], ["Al", 0.1744, 0.4418, 0.6949], ["O", 0.5683, 0.0624, 0.7181], ["Al", 0.3138, 0.9478, 0.8459], ["O", 0.0427, 0.8752, 0.7732], ["N", 0.4951, 0.9896, 0.9592], ["N", 0.0075, 0.9945, 0.9593], ["N", 0.6642, 0.4748, 0.8144], ["O", 0.4252, 0.6861, 0.829], ["O", 0.325, 0.5071, 0.9141], ["N", 0.6655, 0.6375, 0.6727], ["Al", 0.015, 0.3354, 0.9471], ["N", 0.6644, 0.8224, 0.9583], ["O", 0.5685, 0.1684, 0.8075], ["N", 0.6603, 0.3342, 0.6255], ["N", 0.0846, 0.7096, 0.7462], ["O", 0.4787, 0.3549, 0.6702], ["O", 0.2241, 0.5131, 0.8623], ["N", 0.8564, 0.9777, 0.7738], ["O", 0.4575, 0.0233, 0.7608], ["N", 0.1764, 0.3389, 0.624], ["N", 0.2623, 0.3532, 0.7678], ["N", 0.9518, 0.6196, 0.8097], ["Al", 0.515, 0.8402, 0.6354], ["N", 0.5911, 0.3622, 0.7552], ["Al", 0.1529, 0.4334, 0.7672], ["O", 0.3654, 0.7596, 0.7235], ["Si", 0.6742, 0.6667, 0.9455], ["N", 0.336, 0.1596, 0.9603], ["Al", 0.8576, 0.1801, 0.6858], ["N", 0.3874, 0.0507, 0.6715], ["Si", 0.35, 0.5094, 0.8456], ["N", 0.8918, 0.8324, 0.8193], ["N", 0.1727, 0.6756, 0.91], ["Al", 0.684, 0.1563, 0.8322], ["Al", 0.3377, 0.4965, 0.9498], ["N", 0.3711, 0.672, 0.6226], ["Al", 0.5653, 0.8555, 0.8437], ["N", 0.1691, 0.1455, 0.6741], ["N", 0.6448, 0.6584, 0.9104], ["O", 0.0056, 0.0417, 0.8615], ["Si", 0.9778, 0.9497, 0.7922], ["Al", 0.7861, 0.6485, 0.8001], ["Al", 0.9829, 0.741, 0.8425], ["Si", 0.5119, 0.5114, 0.6863], ["Al", 0.4602, 0.4768, 0.8994], ["N", 0.304, 0.1124, 0.8584], ["Al", 0.6629, 0.8081, 0.7683], ["N", 0.1534, 0.8266, 0.9602], ["Al", 0.5071, 0.1628, 0.7359], ["Al", 0.0116, 0.8514, 0.6331], ["O", 0.0421, 0.5003, 0.9627], ["N", 0.1724, 0.5821, 0.7904], ["Al", 0.563, 0.3216, 0.7942], ["Al", 0.1769, 0.6538, 0.725], ["O", 0.179, 0.8768, 0.6219], ["N", 0.5115, 0.4947, 0.6231], ["N", 0.5231, 0.021, 0.6214], ["Al", 0.8411, 0.9995, 0.9485], ["Al", 0.506, 0.9076, 0.7419], ["Al", 0.5031, 0.8332, 0.9464], ["Al", 0.1746, 0.173, 0.637], ["Si", 0.9999, 0.8334, 0.9464], ["Si", 0.6789, 0.1705, 0.6353], ["N", 0.0087, 0.0111, 0.6211], ["Si", 0.3264, 0.1514, 0.8939], ["N", 0.848, 0.0032, 0.91], ["Al", 0.3757, 0.292, 0.752], ["N", 0.1729, 0.621, 0.6856], ["N", 0.6847, 0.8394, 0.6227], ["Al", 0.3736, 0.7135, 0.687], ["Al", 0.1137, 0.7292, 0.7847], ["Si", 0.1589, 0.8159, 0.8968], ["N", 0.4586, 0.3114, 0.9084], ["N", 0.2669, 0.3478, 0.8287], ["Al", 0.9897, 0.4591, 0.8086], ["Al", 0.0127, 0.0021, 0.8976], ["N", 0.1473, 0.8146, 0.8617], ["O", 0.6403, 0.3001, 0.96], ["Al", 0.5137, 0.0042, 0.8939], ["N", 0.5084, 0.9828, 0.8545], ["N", 0.1772, 0.3302, 0.9606], ["Al", 0.3957, 0.0483, 0.7921], ["N", 0.8324, 0.1713, 0.6208], ["Al", 0.8309, 0.503, 0.6359], ["O", 0.9626, 0.834, 0.6676], ["Al", 0.9098, 0.1366, 0.7973], ["Al", 0.347, 0.7318, 0.8005], ["Al", 0.8453, 0.9899, 0.7342], ["Si", 0.0279, 0.5228, 0.6662], ["N", 0.0283, 0.8462, 0.9114], ["N", 0.0822, 0.115, 0.8067], ["N", 0.6754, 0.1479, 0.9081], ["N", 0.8361, 0.6972, 0.9584], ["Al", 0.6758, 0.6387, 0.8689], ["O", 0.9835, 0.3155, 0.7867], ["Al", 0.3423, 0.5085, 0.6372], ["Al", 0.0036, 0.0018, 0.6854], ["N", 0.7049, 0.6637, 0.7674], ["Al", 0.1686, 0.5083, 0.8962], ["N", 0.7044, 0.1731, 0.6691], ["N", 0.2878, 0.8716, 0.8072], ["O", 0.3407, 0.6685, 0.9601], ["O", 0.527, 0.8547, 0.9099], ["Al", 0.6781, 0.8404, 0.8998], ["N", 0.9217, 0.8885, 0.7168], ["N", 0.3644, 0.2033, 0.7891], ["O", 0.5314, 0.5077, 0.7201], ["N", 0.352, 0.1886, 0.6228], ["N", 0.5115, 0.861, 0.6717], ["N", 0.0111, 0.3556, 0.6728], ["N", 0.5177, 0.5077, 0.9589], ["N", 0.0131, 0.3444, 0.9096], ["O", 0.6579, 0.8863, 0.7362], ["Al", 0.3259, 0.1545, 0.6884], ["N", 0.3615, 0.5237, 0.6785], ["N", 0.487, 0.5263, 0.8635], ["N", 0.831, 0.352, 0.8329], ["N", 0.8192, 0.607, 0.8594], ["Al", 0.3532, 0.0188, 0.6359], ["N", 0.7722, 0.0507, 0.8255], ["O", 0.8411, 0.6704, 0.6219], ["Al", 0.3315, 0.9951, 0.9464], ["Al", 0.8421, 0.0069, 0.6336], ["O", 0.1537, 0.477, 0.7309], ["N", 0.3591, 0.1772, 0.7245], ["Al", 0.1742, 0.1597, 0.845], ["Si", 0.6616, 0.533, 0.7425], ["O", 0.9002, 0.1495, 0.7187], ["Al", 0.1591, 0.6654, 0.9469], ["Al", 0.6689, 0.6717, 0.636], ["O", 0.499, 0.8029, 0.7775], ["N", 0.8394, 0.1685, 0.9594], ["Al", 0.5341, 0.0293, 0.6824], ["Al", 0.666, 0.1603, 0.9455], ["N", 0.1804, 0.1454, 0.9082], ["Al", 0.4981, 0.3201, 0.9452], ["N", 0.6914, 0.8195, 0.8621]]}, "structure_after_r2scan": {"lattice_angstrom": [[9.567, 5.524, 0.0], [-9.567, 5.524, 0.0], [0.0, 0.0, 48.14]], "sites_fractional": [["Ga", 0.0075, 0.5064, 0.5863], ["Ga", 0.1713, 0.839, 0.5828], ["Ga", 0.0022, 0.0058, 0.5818], ["Ga", 0.1713, 0.3371, 0.5836], ["Ga", 0.3392, 0.6693, 0.5849], ["Ga", 0.3365, 0.1728, 0.5825], ["Ga", 0.4988, 0.5007, 0.5828], ["Ga", 0.6683, 0.8366, 0.5829], ["Ga", 0.5056, 0.005, 0.582], ["Ga", 0.6649, 0.3347, 0.5829], ["Ga", 0.8337, 0.6685, 0.5804], ["Ga", 0.8346, 0.1708, 0.5811], ["N", 0.1698, 0.671, 0.5711], ["N", 0.336, 0.0044, 0.5695], ["N", 0.1699, 0.1707, 0.5689], ["N", 0.3349, 0.5015, 0.5691], ["N", 0.503, 0.8373, 0.569], ["N", 0.503, 0.3372, 0.5688], ["N", 0.6672, 0.668, 0.5695], ["N", 0.8344, 0.0031, 0.5685], ["N", 0.6693, 0.1735, 0.5685], ["N", 0.8368, 0.5013, 0.571], ["N", 0.0018, 0.8351, 0.5696], ["N", 0.0047, 0.3402, 0.5701], ["Ga", 0.1672, 0.6667, 0.5299], ["Ga", 0.3338, 0.0007, 0.529], ["Ga", 0.1674, 0.168, 0.5288], ["Ga", 0.3333, 0.5002, 0.5291], ["Ga", 0.5, 0.8333, 0.529], ["Ga", 0.5004, 0.3339, 0.5286], ["Ga", 0.6659, 0.6668, 0.5288], ["Ga", 0.833, 1.0, 0.5285], ["Ga", 0.6667, 0.1674, 0.5284], ["Ga", 0.8342, 0.4992, 0.5294], ["Ga", 0.0008, 0.834, 0.5287], ["Ga", 0.0014, 0.335, 0.5294], ["N", 0.0, 0.5, 0.5156], ["N", 0.1667, 0.8333, 0.5156], ["N", 0.0, 0.0, 0.5156], ["N", 0.1667, 0.3333, 0.5156], ["N", 0.3333, 0.6667, 0.5156], ["N", 0.3333, 0.1667, 0.5156], ["N", 0.5, 0.5, 0.5156], ["N", 0.6667, 0.8333, 0.5156], ["N", 0.5, 0.0, 0.5156], ["N", 0.6667, 0.3333, 0.5156], ["N", 0.8333, 0.6667, 0.5156], ["N", 0.8333, 0.1667, 0.5156], ["Ga", 0.0, 0.5, 0.4749], ["Ga", 0.1667, 0.8333, 0.4749], ["Ga", 0.0, 0.0, 0.4749], ["Ga", 0.1667, 0.3333, 0.4749], ["Ga", 0.3333, 0.6667, 0.4749], ["Ga", 0.3333, 0.1667, 0.4749], ["Ga", 0.5, 0.5, 0.4749], ["Ga", 0.6667, 0.8333, 0.4749], ["Ga", 0.5, 0.0, 0.4749], ["Ga", 0.6667, 0.3333, 0.4749], ["Ga", 0.8333, 0.6667, 0.4749], ["Ga", 0.8333, 0.1667, 0.4749], ["N", 0.1667, 0.6667, 0.4616], ["N", 0.3333, 1.0, 0.4616], ["N", 0.1667, 0.1667, 0.4616], ["N", 0.3333, 0.5, 0.4616], ["N", 0.5, 0.8333, 0.4616], ["N", 0.5, 0.3333, 0.4616], ["N", 0.6667, 0.6667, 0.4616], ["N", 0.8333, 1.0, 0.4616], ["N", 0.6667, 0.1667, 0.4616], ["N", 0.8333, 0.5, 0.4616], ["N", 0.0, 0.8333, 0.4616], ["N", 1.0, 0.3333, 0.4616], ["Ga", 0.1667, 0.6667, 0.421], ["Ga", 0.3333, 1.0, 0.421], ["Ga", 0.1667, 0.1667, 0.421], ["Ga", 0.3333, 0.5, 0.421], ["Ga", 0.5, 0.8333, 0.421], ["Ga", 0.5, 0.3333, 0.421], ["Ga", 0.6667, 0.6667, 0.421], ["Ga", 0.8333, 1.0, 0.421], ["Ga", 0.6667, 0.1667, 0.421], ["Ga", 0.8333, 0.5, 0.421], ["Ga", 0.0, 0.8333, 0.421], ["Ga", 1.0, 0.3333, 0.421], ["N", 0.0, 0.5, 0.4077], ["N", 0.1667, 0.8333, 0.4077], ["N", 0.0, 0.0, 0.4077], ["N", 0.1667, 0.3333, 0.4077], ["N", 0.3333, 0.6667, 0.4077], ["N", 0.3333, 0.1667, 0.4077], ["N", 0.5, 0.5, 0.4077], ["N", 0.6667, 0.8333, 0.4077], ["N", 0.5, 0.0, 0.4077], ["N", 0.6667, 0.3333, 0.4077], ["N", 0.8333, 0.6667, 0.4077], ["N", 0.8333, 0.1667, 0.4077], ["Ga", 0.0, 0.5, 0.367], ["Ga", 0.1667, 0.8333, 0.367], ["Ga", 0.0, 0.0, 0.367], ["Ga", 0.1667, 0.3333, 0.367], ["Ga", 0.3333, 0.6667, 0.367], ["Ga", 0.3333, 0.1667, 0.367], ["Ga", 0.5, 0.5, 0.367], ["Ga", 0.6667, 0.8333, 0.367], ["Ga", 0.5, 0.0, 0.367], ["Ga", 0.6667, 0.3333, 0.367], ["Ga", 0.8333, 0.6667, 0.367], ["Ga", 0.8333, 0.1667, 0.367], ["N", 0.1667, 0.6667, 0.3537], ["N", 0.3333, 1.0, 0.3537], ["N", 0.1667, 0.1667, 0.3537], ["N", 0.3333, 0.5, 0.3537], ["N", 0.5, 0.8333, 0.3537], ["N", 0.5, 0.3333, 0.3537], ["N", 0.6667, 0.6667, 0.3537], ["N", 0.8333, 1.0, 0.3537], ["N", 0.6667, 0.1667, 0.3537], ["N", 0.8333, 0.5, 0.3537], ["N", 0.0, 0.8333, 0.3537], ["N", 1.0, 0.3333, 0.3537], ["H", 0.3333, 1.0, 0.3325], ["H", 0.1667, 0.1667, 0.3325], ["H", 0.3333, 0.5, 0.3325], ["H", 0.5, 0.8333, 0.3325], ["H", 0.6667, 0.6667, 0.3325], ["H", 0.6667, 0.1667, 0.3325], ["H", 0.8333, 0.5, 0.3325], ["H", 0.0, 0.8333, 0.3325], ["H", 1.0, 0.3333, 0.3325], ["Ga", 0.9998, 0.4961, 0.0012], ["Ga", 0.1617, 0.8318, 0.0006], ["Ga", 0.9992, 0.9959, 0.9999], ["Ga", 0.164, 0.3266, 0.0004], ["Ga", 0.3325, 0.6653, 0.0023], ["Ga", 0.3306, 0.162, 0.9998], ["Ga", 0.5022, 0.498, 1.0], ["Ga", 0.6646, 0.8279, 0.9996], ["Ga", 0.4959, 0.9967, 0.9994], ["Ga", 0.6623, 0.3279, 0.9993], ["Ga", 0.8308, 0.6669, 0.9981], ["Ga", 0.831, 0.1639, 0.9998], ["N", 0.1657, 0.6654, 0.0136], ["N", 0.3307, 0.9959, 0.0138], ["N", 0.1647, 0.1621, 0.014], ["N", 0.3329, 0.4978, 0.0131], ["N", 0.4995, 0.8315, 0.0134], ["N", 0.4987, 0.3305, 0.0133], ["N", 0.6655, 0.6638, 0.0138], ["N", 0.831, 0.9963, 0.013], ["N", 0.6639, 0.1635, 0.0132], ["N", 0.831, 0.4975, 0.0115], ["N", 0.9959, 0.8291, 0.014], ["N", 0.9982, 0.3297, 0.0139], ["Ga", 0.1665, 0.6671, 0.0543], ["Ga", 0.3332, 0.9998, 0.0539], ["Ga", 0.1664, 0.1657, 0.054], ["Ga", 0.3335, 0.4993, 0.0539], ["Ga", 0.5008, 0.834, 0.054], ["Ga", 0.4998, 0.3329, 0.0537], ["Ga", 0.667, 0.6666, 0.0539], ["Ga", 0.8333, 0.9996, 0.0536], ["Ga", 0.6663, 0.1663, 0.0536], ["Ga", 0.8324, 0.5, 0.0531], ["Ga", 0.9991, 0.8329, 0.054], ["Ga", 0.9997, 0.3324, 0.0541], ["N", 0.0, 0.5, 0.0672], ["N", 0.1667, 0.8333, 0.0672], ["N", 0.0, 0.0, 0.0672], ["N", 0.1667, 0.3333, 0.0672], ["N", 0.3333, 0.6667, 0.0672], ["N", 0.3333, 0.1667, 0.0672], ["N", 0.5, 0.5, 0.0672], ["N", 0.6667, 0.8333, 0.0672], ["N", 0.5, 0.0, 0.0672], ["N", 0.6667, 0.3333, 0.0672], ["N", 0.8333, 0.6667, 0.0672], ["N", 0.8333, 0.1667, 0.0672], ["Ga", 0.0, 0.5, 0.1079], ["Ga", 0.1667, 0.8333, 0.1079], ["Ga", 0.0, 0.0, 0.1079], ["Ga", 0.1667, 0.3333, 0.1079], ["Ga", 0.3333, 0.6667, 0.1079], ["Ga", 0.3333, 0.1667, 0.1079], ["Ga", 0.5, 0.5, 0.1079], ["Ga", 0.6667, 0.8333, 0.1079], ["Ga", 0.5, 0.0, 0.1079], ["Ga", 0.6667, 0.3333, 0.1079], ["Ga", 0.8333, 0.6667, 0.1079], ["Ga", 0.8333, 0.1667, 0.1079], ["N", 0.1667, 0.6667, 0.1212], ["N", 0.3333, 1.0, 0.1212], ["N", 0.1667, 0.1667, 0.1212], ["N", 0.3333, 0.5, 0.1212], ["N", 0.5, 0.8333, 0.1212], ["N", 0.5, 0.3333, 0.1212], ["N", 0.6667, 0.6667, 0.1212], ["N", 0.8333, 1.0, 0.1212], ["N", 0.6667, 0.1667, 0.1212], ["N", 0.8333, 0.5, 0.1212], ["N", 0.0, 0.8333, 0.1212], ["N", 1.0, 0.3333, 0.1212], ["Ga", 0.1667, 0.6667, 0.1619], ["Ga", 0.3333, 1.0, 0.1619], ["Ga", 0.1667, 0.1667, 0.1619], ["Ga", 0.3333, 0.5, 0.1619], ["Ga", 0.5, 0.8333, 0.1619], ["Ga", 0.5, 0.3333, 0.1619], ["Ga", 0.6667, 0.6667, 0.1619], ["Ga", 0.8333, 1.0, 0.1619], ["Ga", 0.6667, 0.1667, 0.1619], ["Ga", 0.8333, 0.5, 0.1619], ["Ga", 0.0, 0.8333, 0.1619], ["Ga", 1.0, 0.3333, 0.1619], ["N", 0.0, 0.5, 0.1751], ["N", 0.1667, 0.8333, 0.1751], ["N", 0.0, 0.0, 0.1751], ["N", 0.1667, 0.3333, 0.1751], ["N", 0.3333, 0.6667, 0.1751], ["N", 0.3333, 0.1667, 0.1751], ["N", 0.5, 0.5, 0.1751], ["N", 0.6667, 0.8333, 0.1751], ["N", 0.5, 0.0, 0.1751], ["N", 0.6667, 0.3333, 0.1751], ["N", 0.8333, 0.6667, 0.1751], ["N", 0.8333, 0.1667, 0.1751], ["Ga", 0.0, 0.5, 0.2158], ["Ga", 0.1667, 0.8333, 0.2158], ["Ga", 0.0, 0.0, 0.2158], ["Ga", 0.1667, 0.3333, 0.2158], ["Ga", 0.3333, 0.6667, 0.2158], ["Ga", 0.3333, 0.1667, 0.2158], ["Ga", 0.5, 0.5, 0.2158], ["Ga", 0.6667, 0.8333, 0.2158], ["Ga", 0.5, 0.0, 0.2158], ["Ga", 0.6667, 0.3333, 0.2158], ["Ga", 0.8333, 0.6667, 0.2158], ["Ga", 0.8333, 0.1667, 0.2158], ["N", 0.1667, 0.6667, 0.2291], ["N", 0.3333, 1.0, 0.2291], ["N", 0.1667, 0.1667, 0.2291], ["N", 0.3333, 0.5, 0.2291], ["N", 0.5, 0.8333, 0.2291], ["N", 0.5, 0.3333, 0.2291], ["N", 0.6667, 0.6667, 0.2291], ["N", 0.8333, 1.0, 0.2291], ["N", 0.6667, 0.1667, 0.2291], ["N", 0.8333, 0.5, 0.2291], ["N", 0.0, 0.8333, 0.2291], ["N", 1.0, 0.3333, 0.2291], ["H", 0.3333, 1.0, 0.2503], ["H", 0.1667, 0.1667, 0.2503], ["H", 0.3333, 0.5, 0.2503], ["H", 0.5, 0.8333, 0.2503], ["H", 0.6667, 0.6667, 0.2503], ["H", 0.6667, 0.1667, 0.2503], ["H", 0.8333, 0.5, 0.2503], ["H", 0.0, 0.8333, 0.2503], ["H", 1.0, 0.3333, 0.2503], ["Si", 0.4933, 0.3355, 0.6362], ["N", 0.9839, 0.4863, 0.6272], ["Si", 0.2325, 0.2581, 0.7976], ["Al", 0.9581, 0.7763, 0.7412], ["Al", 0.8428, 0.1765, 0.9027], ["Si", 0.7742, 0.4743, 0.8358], ["Al", 0.8325, 0.9393, 0.8427], ["O", 0.8862, 0.5414, 0.6705], ["O", 0.8712, 0.0405, 0.6691], ["O", 0.7927, 0.6112, 0.724], ["Al", 0.171, 0.164, 0.9453], ["Al", 0.9983, 0.324, 0.6346], ["Al", 0.8124, 0.721, 0.6941], ["N", 0.3257, 0.9863, 0.9067], ["Al", 0.1656, 0.4408, 0.6958], ["O", 0.5611, 0.0628, 0.7189], ["Al", 0.2987, 0.9427, 0.846], ["O", 0.024, 0.8661, 0.7739], ["N", 0.487, 0.9864, 0.9593], ["N", 0.9996, 0.9916, 0.9595], ["N", 0.6465, 0.4672, 0.8154], ["O", 0.4144, 0.6827, 0.8288], ["O", 0.314, 0.5025, 0.9141], ["N", 0.6538, 0.6327, 0.6731], ["Al", 0.0062, 0.3311, 0.9467], ["N", 0.6565, 0.8196, 0.9588], ["O", 0.5513, 0.1611, 0.8076], ["N", 0.6534, 0.3308, 0.6256], ["N", 0.0708, 0.7044, 0.7464], ["O", 0.4697, 0.3522, 0.6701], ["O", 0.2128, 0.512, 0.8623], ["N", 0.8396, 0.9703, 0.7745], ["O", 0.4408, 0.0181, 0.7607], ["N", 0.1696, 0.3357, 0.6242], ["N", 0.2455, 0.3459, 0.7678], ["N", 0.9354, 0.6122, 0.8099], ["Al", 0.5075, 0.8377, 0.6361], ["N", 0.5781, 0.3569, 0.7558], ["Al", 0.1371, 0.4268, 0.7679], ["O", 0.3543, 0.7576, 0.7239], ["Si", 0.6645, 0.6631, 0.9454], ["N", 0.3281, 0.1565, 0.9603], ["Al", 0.8492, 0.1766, 0.6865], ["N", 0.3812, 0.0481, 0.6718], ["Si", 0.3366, 0.5048, 0.8453], ["N", 0.8759, 0.8242, 0.8199], ["N", 0.1618, 0.6713, 0.91], ["Al", 0.6667, 0.1493, 0.8322], ["Al", 0.3301, 0.4927, 0.9495], ["N", 0.3656, 0.6694, 0.6227], ["Al", 0.5575, 0.8556, 0.8428], ["N", 0.1594, 0.1359, 0.674], ["N", 0.6312, 0.6533, 0.9108], ["O", 0.9927, 0.0381, 0.8617], ["Si", 0.9606, 0.941, 0.793], ["Al", 0.7686, 0.6398, 0.8007], ["Al", 0.9673, 0.7324, 0.8426], ["Si", 0.5005, 0.5063, 0.6869], ["Al", 0.4492, 0.4724, 0.899], ["N", 0.2908, 0.1085, 0.8584], ["Al", 0.6467, 0.8032, 0.769], ["N", 0.145, 0.8236, 0.9605], ["Al", 0.4972, 0.1623, 0.7367], ["Al", 0.0047, 0.85, 0.6344], ["O", 0.0354, 0.497, 0.9628], ["N", 0.1566, 0.5759, 0.7908], ["Al", 0.5463, 0.3149, 0.7949], ["Al", 0.1661, 0.651, 0.7259], ["O", 0.1712, 0.8751, 0.6222], ["N", 0.5047, 0.4917, 0.6232], ["N", 0.5164, 0.0181, 0.6216], ["Al", 0.8325, 0.9958, 0.9481], ["Al", 0.4936, 0.9047, 0.7429], ["Al", 0.4951, 0.8299, 0.9462], ["Al", 0.1673, 0.1688, 0.6374], ["Si", 0.9911, 0.8303, 0.9464], ["Si", 0.6717, 0.1668, 0.6357], ["N", 0.0014, 0.0084, 0.6212], ["Si", 0.3152, 0.1472, 0.8935], ["N", 0.8371, 0.998, 0.9099], ["Al", 0.3601, 0.2851, 0.7528], ["N", 0.165, 0.6181, 0.6858], ["N", 0.6778, 0.8368, 0.623], ["Al", 0.3649, 0.7113, 0.688], ["Al", 0.0977, 0.7222, 0.7851], ["Si", 0.1464, 0.8098, 0.8964], ["N", 0.4484, 0.3078, 0.9084], ["N", 0.2484, 0.342, 0.8286], ["Al", 0.9729, 0.4529, 0.8089], ["Al", 0.0026, 0.9973, 0.8974], ["N", 0.1323, 0.8079, 0.8616], ["O", 0.6313, 0.2954, 0.9602], ["Al", 0.503, 0.9994, 0.8934], ["N", 0.4954, 0.9785, 0.8546], ["N", 0.1693, 0.3267, 0.9607], ["Al", 0.3787, 0.0412, 0.7921], ["N", 0.8254, 0.1687, 0.621], ["Al", 0.8236, 0.4997, 0.6364], ["O", 0.9464, 0.8288, 0.6681], ["Al", 0.8939, 0.1297, 0.798], ["Al", 0.3312, 0.7263, 0.801], ["Al", 0.832, 0.9854, 0.7352], ["Si", 0.0206, 0.519, 0.6668], ["N", 0.0186, 0.8423, 0.9117], ["N", 0.0657, 0.1073, 0.8069], ["N", 0.6661, 0.1421, 0.908], ["N", 0.8276, 0.6953, 0.9588], ["Al", 0.6603, 0.6321, 0.8673], ["O", 0.967, 0.3083, 0.7873], ["Al", 0.3342, 0.5059, 0.6379], ["Al", 0.9929, 0.9984, 0.6865], ["N", 0.684, 0.6562, 0.7684], ["Al", 0.1571, 0.504, 0.896], ["N", 0.6962, 0.1676, 0.6693], ["N", 0.2715, 0.865, 0.8074], ["O", 0.3351, 0.6652, 0.9606], ["O", 0.5165, 0.8497, 0.91], ["Al", 0.6661, 0.8342, 0.8994], ["N", 0.9092, 0.8851, 0.7176], ["N", 0.3481, 0.197, 0.7893], ["O", 0.519, 0.5034, 0.7204], ["N", 0.3454, 0.1858, 0.6228], ["N", 0.5034, 0.8576, 0.6723], ["N", 0.0038, 0.3524, 0.6731], ["N", 0.5098, 0.5044, 0.9593], ["N", 0.0017, 0.3394, 0.9095], ["O", 0.6447, 0.8816, 0.7366], ["Al", 0.3148, 0.1464, 0.6892], ["N", 0.3509, 0.5194, 0.6789], ["N", 0.4725, 0.5203, 0.8634], ["N", 0.8147, 0.344, 0.8336], ["N", 0.8053, 0.5995, 0.8602], ["Al", 0.3466, 0.0162, 0.6364], ["N", 0.7532, 0.0403, 0.826], ["O", 0.8352, 0.6671, 0.622], ["Al", 0.3229, 0.992, 0.9458], ["Al", 0.8352, 0.0045, 0.634], ["O", 0.1411, 0.4733, 0.7312], ["N", 0.35, 0.1766, 0.7246], ["Al", 0.1615, 0.1557, 0.8451], ["Si", 0.6457, 0.5272, 0.7436], ["O", 0.8902, 0.1447, 0.7191], ["Al", 0.1477, 0.6619, 0.9466], ["Al", 0.6604, 0.6687, 0.6367], ["O", 0.4846, 0.8015, 0.7777], ["N", 0.8315, 0.1647, 0.9597], ["Al", 0.526, 0.026, 0.6835], ["Al", 0.658, 0.1566, 0.9451], ["N", 0.1696, 0.1409, 0.9083], ["Al", 0.4899, 0.317, 0.9447], ["N", 0.6778, 0.813, 0.8621]]}, "definitions": "The barrier for holes is the channel's valence edge less the insulator's, and that for electrons is the insulator's conduction edge less the channel's. By our own rule, the glass's valence edge passes over one filled level for every 20 anions, which in oxides usually puts it 0.2 to 0.7 eV under the highest, and with nitrogen can put it further. Its conduction edge passes over up to as many empty levels that are spread over fewer than ten atoms.", "run_times": ["r²SCAN and HSE06 on the channel's crystal (4 atoms): 11 s on 16 vCPUs (Intel Xeon).", "melt, quench and vibrations of the glass with PET-MAD, 6 runs (131 atoms): 1,709 to 1,812 s each on 4 vCPUs (Intel Xeon).", "r²SCAN relaxation of the glass in the DFT code, 6 runs (131 atoms): 104 to 210 s each on 16 vCPUs (AMD EPYC, Intel Xeon).", "levels of the glass in the DFT code, once with HSE06 and twice with dielectric-dependent PBE0, 6 runs (131 atoms): 132 to 283 s each on 16 vCPUs (AMD EPYC).", "melt and quench of the insulator on the channel with PET-MAD, 10 runs (319 atoms): 849 to 1,634 s each on 16 vCPUs (AMD EPYC, Intel Xeon).", "r²SCAN relaxation of the stack in the DFT code, 10 runs (409 atoms): 295 to 2,031 s each on 16 vCPUs (AMD EPYC, Intel Xeon)."]}